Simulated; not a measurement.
{"material": "Rh(111) on LaInO₃(001) (orthorhombic perovskite structure)", "family": "metal films on oxides and halides", "design": {"metal": "Rh(111)", "substrate": "LaInO3(001)"}, "interface": "Rh(111) on LaInO₃(001) (orthorhombic perovskite structure)", "metal_structure": "fcc", "model": "A clean film on a clean face, at 0 K. It is strained to a common cell with at least six of its atoms to a layer, and never to a smaller one or a multiple of that, even where the two lattices match, so it usually meets the face at many different sites. The work of adhesion is the work to part them, or twice the metal's surface energy if that is less. The contact angle follows from it by the Young–Dupré equation.", "method": "r²SCAN+rVV10 with PAW at 450 eV, in the DFT code. The learned potential PET-MAD searched for the face's reconstruction and the film's placing, and DFT relaxed the lowest that it found, with the ceramic's lower half held and the film's outer layers rigid. There is no dipole correction. Each material's crystal and surface energy, and an insulator's band edges, were calculated once beforehand, and aren't among this design's timed runs.", "check_against_measurements": {"summary": "The work of adhesion was compared with published wetting, mostly read at second hand (Harding 1970, Ogino 1973, Li 1992, Gladkikh 2015, and others). Nearly all is of liquid drops, whose works were divided by 0.78, the median ratio of the liquids' measured tensions to the calculated surface energies. On 46 pairs, changes were 0.73 J/m² off, against 0.84 for predicting none, but changes of substrate alone were no better than predicting none, and Fe, Co and Ni on silica came out about 1 J/m² too low. So the least change is supported only for a change of metal. A single contact angle, fitted to all pairs, does better, at 0.60. Pairs that reacted in the laboratory were left out, though some are allowed here, such as Ti on MgO. The angle was not scored, and the height and the barrier are unchecked. Three pairs that were found later, on Y₂O₃ and BaTiO₃, were missed by 0.4 to 0.6 J/m², and leave those figures nearly as they are. Only 16 of the listed crystals were compared, so the rest are unchecked, as are films of Sb, Bi and compounds.", "properties": {"work of adhesion": {"bar": "missed, with an error in a change of 0.73 J/m² where at most 0.45 was allowed, and 73% of signs right where 80% were needed", "least_change_taken_as_resolved": "0.8 J/m²"}}, "failed": {"a work of adhesion's change between two substrates": "an error in a change of 0.68 J/m², against a bar of 0.45 and 0.60 for predicting no change"}}, "caution": "Some of these results are doubtful; see the notes after them.", "work_of_adhesion_J_per_m2": 1.94, "work_to_part_J_per_m2": 1.94, "work_to_part_before_sides_relax_J_per_m2": 2.49, "work_to_part_by_PET_MAD_J_per_m2": 1.42, "given_back_as_sides_relax_J_per_m2": {"film": 0.08, "ceramic": 0.47}, "contact_angle_degrees": 106, "metal_surface_energy_J_per_m2": 2.67, "ceramic_surface_energy_mean_of_both_faces_J_per_m2": 1.44, "first_layer_above_highest_ceramic_atom_angstrom": 1.73, "first_layer_to_nearest_ceramic_atom": {"Rh–O": {"least_angstrom": 2.0, "mean_angstrom": 2.66, "film_atoms": 16, "film_atoms_near_the_least": 7, "near_means_within_angstrom": 0.35}, "Rh–La": {"least_angstrom": 3.0, "mean_angstrom": 3.54, "film_atoms": 16, "film_atoms_near_the_least": 4, "near_means_within_angstrom": 0.35}, "Rh–In": {"least_angstrom": 2.78, "mean_angstrom": 3.37, "film_atoms": 16, "film_atoms_near_the_least": 5, "near_means_within_angstrom": 0.35}}, "in_the_top_angstrom_of_a_cell_of_the_bare_face": "3 O, 2 La and 2 In", "area_angstrom2": 97.5, "film_principal_strains": [0.0498, -0.0654], "angle_as_laid_between_film_shortest_in_plane_bond_and_face_shortest_repeat_degrees": 11.2, "k_mesh": [3, 3, 1], "electron_barrier_with_HSE06_edges_eV": 1.92, "ceramic_HSE06_gap_on_its_mesh_eV": 4.39, "barrier_range_over_the_middle_atoms_eV": 0.47, "barrier_definition": "The bulk's HSE06 conduction edge, lined up on the electrostatic potential at the slab's middle atoms, less the slab's r²SCAN+rVV10 Fermi level. The range is the span of those atoms' line-ups. That span is between single sites of a thin, relaxed slab, and isn't the mean's error. In 173 test designs the innermost atoms alone moved the mean by at most about 0.25 eV.", "bulk_HSE06_and_r2SCAN_edges_seconds_on_16_CPUs": 162, "crystals": ["LaInO₃ is indexed in Pnma, with a = 5.934 Å, b = 8.219 Å, c = 5.718 Å, as DFT relaxed it. It started from the Crystallography Open Database's entry 2013696, which PET-MAD relaxed first."], "structure_relaxed_by_PET_MAD": {"cell_angstrom": [[5.934, 8.219, 0.0], [-5.934, 8.219, 0.0], [0.0, 0.0, 29.788]], "elements": ["O", "O", "O", "O", "O", "O", "La", "La", "In", "In", "In", "In", "La", "La", "O", "O", "O", "O", "O", "O", "O", "O", "O", "O", "O", "O", "La", "La", "In", "In", "In", "In", "La", "La", "O", "O", "O", "O", "O", "O", "O", "O", "O", "O", "O", "O", "La", "La", "In", "In", "In", "In", "La", "La", "O", "O", "O", "O", "O", "O", "O", "O", "O", "O", "O", "O", "La", "La", "In", "In", "In", "In", "La", "La", "O", "O", "O", "O", "O", "O", "Rh", "Rh", "Rh", "Rh", "Rh", "Rh", "Rh", "Rh", "Rh", "Rh", "Rh", "Rh", "Rh", "Rh", "Rh", "Rh", "Rh", "Rh", "Rh", "Rh", "Rh", "Rh", "Rh", "Rh", "Rh", "Rh", "Rh", "Rh", "Rh", "Rh", "Rh", "Rh", "Rh", "Rh", "Rh", "Rh", "Rh", "Rh", "Rh", "Rh", "Rh", "Rh", "Rh", "Rh", "Rh", "Rh", "Rh", "Rh", "Rh", "Rh", "Rh", "Rh", "Rh", "Rh", "Rh", "Rh", "Rh", "Rh", "Rh", "Rh", "Rh", "Rh", "Rh", "Rh"], "positions_angstrom": [[-2.152, 12.416, 5.5], [-2.152, 4.197, 5.5], [3.782, 8.13, 5.5], [-2.152, 8.13, 5.5], [0.314, 10.273, 5.646], [0.314, 2.054, 5.646], [2.743, 6.163, 6.271], [-3.191, 6.163, 6.271], [5.682, 8.302, 6.353], [-0.253, 8.302, 6.353], [-0.253, 4.025, 6.353], [-0.253, 12.244, 6.353], [-3.24, 10.273, 6.011], [2.694, 10.273, 6.011], [0.272, 6.164, 6.522], [0.272, 14.383, 6.522], [1.663, 3.704, 7.445], [1.663, 11.923, 7.445], [-4.272, 8.623, 7.445], [1.662, 8.623, 7.445], [-1.091, 11.975, 8.256], [-1.091, 3.756, 8.256], [-1.092, 8.572, 8.255], [4.842, 8.572, 8.255], [3.23, 6.164, 8.518], [-2.704, 6.164, 8.518], [0.292, 2.054, 9.151], [0.292, 10.273, 9.151], [-2.988, 8.228, 9.166], [2.946, 8.228, 9.166], [2.946, 4.099, 9.167], [2.946, 12.318, 9.167], [-0.289, 14.383, 9.259], [-0.289, 6.164, 9.259], [-3.253, 10.273, 9.793], [2.681, 10.273, 9.793], [1.177, 4.597, 10.318], [1.177, 12.816, 10.318], [1.177, 7.732, 10.318], [-4.758, 7.732, 10.318], [-1.794, 12.827, 10.933], [-1.784, 4.672, 10.896], [4.141, 7.668, 10.914], [-1.806, 7.717, 10.936], [-0.283, 10.262, 11.48], [-0.303, 2.05, 11.439], [2.634, 6.137, 11.966], [-3.279, 6.172, 11.983], [5.914, 8.217, 12.067], [-0.037, 8.213, 12.063], [-0.037, 4.102, 12.054], [-0.024, 12.317, 12.064], [-2.706, 10.288, 12.17], [3.228, 10.226, 12.188], [0.218, 6.166, 12.679], [0.268, 14.366, 12.676], [1.804, 3.686, 13.122], [1.756, 11.803, 13.211], [-4.129, 8.689, 13.147], [1.724, 8.659, 13.268], [-1.269, 11.859, 13.851], [-1.335, 3.618, 13.714], [-1.274, 8.656, 13.866], [4.622, 8.694, 13.73], [3.236, 6.149, 14.299], [-2.78, 6.172, 14.374], [0.096, 2.066, 14.9], [0.324, 10.259, 14.795], [-3.092, 8.247, 15.03], [2.97, 8.111, 15.064], [2.835, 4.156, 15.013], [2.965, 12.332, 15.036], [-0.297, 14.254, 14.94], [-0.405, 6.279, 14.928], [-3.498, 10.352, 15.604], [2.822, 10.177, 15.55], [0.747, 4.404, 15.617], [0.949, 12.404, 15.791], [0.902, 8.04, 15.98], [-5.137, 7.986, 15.655], [2.461, 14.315, 17.814], [1.299, 11.834, 17.726], [6.137, 17.303, 17.71], [5.017, 14.752, 17.893], [0.885, 16.304, 17.666], [-0.194, 13.844, 17.92], [4.703, 19.427, 17.815], [3.553, 16.759, 17.689], [-0.519, 18.432, 17.858], [-1.742, 15.838, 17.609], [3.248, 21.49, 17.637], [2.124, 18.85, 17.677], [3.953, 12.275, 17.619], [-3.06, 18.068, 17.631], [1.641, 23.436, 17.713], [0.619, 20.934, 17.632], [3.616, 15.319, 19.983], [2.489, 12.74, 19.933], [1.393, 10.222, 19.857], [6.214, 15.819, 19.985], [2.106, 17.353, 19.895], [1.036, 14.84, 19.965], [-0.127, 12.235, 19.97], [4.746, 17.879, 19.897], [0.687, 19.448, 19.904], [-0.497, 16.841, 19.919], [-1.592, 14.326, 19.978], [3.231, 19.927, 19.926], [-0.841, 21.446, 19.95], [-1.957, 18.911, 19.955], [-3.083, 16.376, 19.87], [1.766, 21.998, 19.87], [4.779, 16.344, 22.101], [3.667, 13.776, 22.101], [2.554, 11.207, 22.101], [1.441, 8.639, 22.101], [3.296, 18.399, 22.101], [2.183, 15.83, 22.101], [1.07, 13.262, 22.101], [-0.042, 10.694, 22.101], [1.812, 20.454, 22.101], [0.7, 17.885, 22.101], [-0.413, 15.317, 22.101], [-1.526, 12.748, 22.101], [0.329, 22.508, 22.101], [-0.784, 19.94, 22.101], [-1.897, 17.372, 22.101], [-3.009, 14.803, 22.101], [2.307, 14.289, 24.288], [1.194, 11.721, 24.288], [6.016, 17.372, 24.288], [4.903, 14.803, 24.288], [0.823, 16.344, 24.288], [-0.29, 13.776, 24.288], [4.532, 19.426, 24.288], [3.419, 16.858, 24.288], [-0.66, 18.399, 24.288], [-1.773, 15.83, 24.288], [3.048, 21.481, 24.288], [1.936, 18.913, 24.288], [3.79, 12.235, 24.288], [-3.257, 17.885, 24.288], [1.565, 23.536, 24.288], [0.452, 20.967, 24.288]]}, "structure_relaxed_by_DFT": {"cell_angstrom": [[5.934, 8.219, 0.0], [-5.934, 8.219, 0.0], [0.0, 0.0, 29.788]], "elements": ["O", "O", "O", "O", "O", "O", "La", "La", "In", "In", "In", "In", "La", "La", "O", "O", "O", "O", "O", "O", "O", "O", "O", "O", "O", "O", "La", "La", "In", "In", "In", "In", "La", "La", "O", "O", "O", "O", "O", "O", "O", "O", "O", "O", "O", "O", "La", "La", "In", "In", "In", "In", "La", "La", "O", "O", "O", "O", "O", "O", "O", "O", "O", "O", "O", "O", "La", "La", "In", "In", "In", "In", "La", "La", "O", "O", "O", "O", "O", "O", "Rh", "Rh", "Rh", "Rh", "Rh", "Rh", "Rh", "Rh", "Rh", "Rh", "Rh", "Rh", "Rh", "Rh", "Rh", "Rh", "Rh", "Rh", "Rh", "Rh", "Rh", "Rh", "Rh", "Rh", "Rh", "Rh", "Rh", "Rh", "Rh", "Rh", "Rh", "Rh", "Rh", "Rh", "Rh", "Rh", "Rh", "Rh", "Rh", "Rh", "Rh", "Rh", "Rh", "Rh", "Rh", "Rh", "Rh", "Rh", "Rh", "Rh", "Rh", "Rh", "Rh", "Rh", "Rh", "Rh", "Rh", "Rh", "Rh", "Rh", "Rh", "Rh", "Rh", "Rh"], "positions_angstrom": [[-2.152, 12.416, 5.5], [-2.152, 4.197, 5.5], [3.782, 8.13, 5.5], [-2.152, 8.13, 5.5], [0.314, 10.273, 5.646], [0.314, 2.054, 5.646], [2.743, 6.163, 6.271], [-3.191, 6.163, 6.271], [5.682, 8.302, 6.353], [-0.253, 8.302, 6.353], [-0.253, 4.025, 6.353], [-0.253, 12.244, 6.353], [-3.24, 10.273, 6.011], [2.694, 10.273, 6.011], [0.272, 6.164, 6.522], [0.272, 14.383, 6.522], [1.663, 3.704, 7.445], [1.663, 11.923, 7.445], [-4.272, 8.623, 7.445], [1.662, 8.623, 7.445], [-1.091, 11.975, 8.256], [-1.091, 3.756, 8.256], [-1.092, 8.572, 8.255], [4.842, 8.572, 8.255], [3.23, 6.164, 8.518], [-2.704, 6.164, 8.518], [0.292, 2.054, 9.151], [0.292, 10.273, 9.151], [-2.988, 8.228, 9.166], [2.946, 8.228, 9.166], [2.946, 4.099, 9.167], [2.946, 12.318, 9.167], [-0.289, 14.383, 9.259], [-0.289, 6.164, 9.259], [-3.253, 10.273, 9.793], [2.681, 10.273, 9.793], [1.177, 4.597, 10.318], [1.177, 12.816, 10.318], [1.177, 7.732, 10.318], [-4.758, 7.732, 10.318], [-1.804, 12.828, 10.934], [-1.798, 4.653, 10.906], [4.131, 7.695, 10.923], [-1.808, 7.726, 10.935], [-0.28, 10.274, 11.485], [-0.303, 2.058, 11.452], [2.642, 6.154, 11.95], [-3.259, 6.177, 11.982], [5.915, 8.226, 12.047], [-0.036, 8.228, 12.042], [-0.041, 4.109, 12.042], [-0.025, 12.328, 12.047], [-2.72, 10.3, 12.162], [3.216, 10.243, 12.177], [0.209, 6.172, 12.634], [0.265, 14.38, 12.639], [1.772, 3.677, 13.146], [1.746, 11.824, 13.218], [-4.135, 8.694, 13.147], [1.723, 8.66, 13.259], [-1.279, 11.876, 13.822], [-1.347, 3.633, 13.71], [-1.269, 8.675, 13.841], [4.633, 8.692, 13.727], [3.223, 6.166, 14.283], [-2.756, 6.188, 14.371], [0.14, 2.09, 14.816], [0.328, 10.291, 14.728], [-3.066, 8.258, 15.036], [2.996, 8.136, 15.071], [2.85, 4.182, 15.025], [2.972, 12.357, 15.064], [-0.281, 14.311, 14.869], [-0.345, 6.313, 14.868], [-3.468, 10.362, 15.579], [2.784, 10.201, 15.546], [0.75, 4.427, 15.638], [0.92, 12.454, 15.785], [0.901, 8.065, 15.979], [-5.117, 8.011, 15.648], [2.442, 14.307, 17.772], [1.288, 11.808, 17.695], [6.099, 17.304, 17.666], [4.992, 14.747, 17.819], [0.881, 16.311, 17.65], [-0.193, 13.819, 17.826], [4.686, 19.432, 17.763], [3.538, 16.76, 17.724], [-0.521, 18.429, 17.806], [-1.737, 15.836, 17.629], [3.205, 21.476, 17.684], [2.102, 18.845, 17.63], [3.928, 12.251, 17.687], [-3.082, 18.038, 17.624], [1.631, 23.47, 17.691], [0.603, 20.937, 17.644], [3.598, 15.302, 19.955], [2.483, 12.742, 19.906], [1.367, 10.192, 19.835], [6.201, 15.821, 19.942], [2.095, 17.349, 19.864], [1.008, 14.82, 19.918], [-0.122, 12.235, 19.937], [4.724, 17.887, 19.865], [0.664, 19.429, 19.886], [-0.503, 16.845, 19.884], [-1.593, 14.326, 19.916], [3.224, 19.936, 19.88], [-0.835, 21.462, 19.912], [-1.966, 18.907, 19.916], [-3.087, 16.374, 19.849], [1.75, 21.998, 19.861], [4.76, 16.331, 22.064], [3.648, 13.762, 22.064], [2.535, 11.194, 22.064], [1.422, 8.625, 22.064], [3.277, 18.386, 22.064], [2.164, 15.817, 22.064], [1.052, 13.249, 22.064], [-0.061, 10.68, 22.064], [1.793, 20.44, 22.064], [0.681, 17.872, 22.064], [-0.432, 15.303, 22.064], [-1.545, 12.735, 22.064], [0.31, 22.495, 22.064], [-0.803, 19.927, 22.064], [-1.916, 17.358, 22.064], [-3.028, 14.79, 22.064], [2.288, 14.276, 24.251], [1.175, 11.708, 24.251], [5.997, 17.358, 24.251], [4.884, 14.79, 24.251], [0.804, 16.331, 24.251], [-0.308, 13.762, 24.251], [4.513, 19.413, 24.251], [3.4, 16.844, 24.251], [-0.679, 18.386, 24.251], [-1.792, 15.817, 24.251], [3.03, 21.468, 24.251], [1.917, 18.899, 24.251], [3.771, 12.221, 24.251], [-3.276, 17.872, 24.251], [1.546, 23.522, 24.251], [0.433, 20.954, 24.251]]}, "notes_on_the_results": {"warnings": ["The ceramic's top, from which the height is taken, is at its highest O, and 0.23 Å above the bare face's. Of the atoms in its outer 1 Å, 1 of 6 O has risen by 0.23 Å, 4 of 4 In have risen by 0.13 to 0.17 Å, 2 of 6 O have sunk by 0.10 to 0.11 Å and 4 of 4 La have sunk by 0.12 to 0.50 Å. The rest have kept their heights within 0.1 Å."]}, "run_times": ["search of a film's placings with PET-MAD (144 atoms): 130 s on 16 vCPUs (Intel Xeon).", "r²SCAN+rVV10 relaxation of a slab, 5 runs (64 to 144 atoms): 29 to 650 s each on 16 vCPUs (AMD EPYC).", "r²SCAN+rVV10 levels of a slab (144 atoms): 187 s on 16 vCPUs (AMD EPYC)."]}